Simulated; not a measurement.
{"series": "AlN with 16 Sc on cation sites, in a cell of 48 formula units, stress-free", "what_changes": "the dopants' arrangement", "about": "These values are gathered from the members' own records, and the series may have further members that aren't given here. A pair of members is compared in the methods that have both. The methods disagree on it if two put it in opposite orders, each by more than any stated margin, and it's otherwise too close to tell if one is within that margin. Signs are counted likewise. A percentage is null where the mean size is within the margin. Agreement between methods doesn't show that they're right.", "quantities": [{"quantity": "the rock salt phase's energy over the wurtzite phase's, in meV per formula unit", "methods_and_checks": ["DFT, from structures that the learned potential PET-MAD proposed. Each semilocal functional has its own relaxations, and any other method is a single point on those of r²SCAN+rVV10. Rock salt's cations are always quasi-random. The nearest checks against measurements follow, for r²SCAN+rVV10. The dopant's share past which rock salt is lower than wurtzite, against where it first appears in films: 33% off on 4 values (mark 25%). This missed our marks. It's 49% against 35 to 40% in AlScN, 37% against 58% in ZnMgO, and 19% against 30% in AlCrN."], "members": [{"member": "in quasi-random arrangement 1", "r²SCAN+rVV10": 101.9, "r²SCAN": 147.4, "PBEsol": 26.4, "LDA": 3.3, "HSE06": 109.0}, {"member": "in quasi-random arrangement 2", "r²SCAN+rVV10": 114.8, "r²SCAN": 160.0, "PBEsol": 38.3, "LDA": 15.9, "HSE06": 121.5}, {"member": "in quasi-random arrangement 3", "r²SCAN+rVV10": 107.0, "r²SCAN": 152.6, "PBEsol": 31.5, "LDA": 8.7, "HSE06": 113.9}, {"member": "in quasi-random arrangement 4", "r²SCAN+rVV10": 92.1, "r²SCAN": 137.7, "PBEsol": 17.2, "LDA": -6.7, "HSE06": 100.0}, {"member": "filling adjacent basal planes in turn", "r²SCAN+rVV10": 42.2, "r²SCAN": 89.1, "PBEsol": -21.9, "LDA": -47.2, "HSE06": 49.7}, {"member": "confined to every second basal plane", "r²SCAN+rVV10": 47.9, "r²SCAN": 94.4, "PBEsol": -19.9, "LDA": -44.8, "HSE06": 55.8}, {"member": "filling whole columns along c", "r²SCAN+rVV10": 117.7, "r²SCAN": 163.4, "PBEsol": 39.5, "LDA": 16.3, "HSE06": 124.7}], "agreement": {"margin": 2.0, "all methods": {"on_each_member's_sign": {"agree": 4, "disagree": 3}, "on_each_pair's_order": {"agree": 19, "disagree": 0, "too_close_to_tell": 2}}, "r²SCAN against r²SCAN+rVV10": {"on_each_member's_sign": {"agree": 7, "disagree": 0}, "on_each_pair's_order": {"agree": 21, "disagree": 0}, "mean_difference": 45.9, "mean_absolute_difference_as_percent_of_the_mean_size": 51.5, "mean_absolute_difference_in_changes_between_members_as_percent_of_their_mean_size": 1.9}, "PBEsol against r²SCAN+rVV10": {"on_each_member's_sign": {"agree": 5, "disagree": 2}, "on_each_pair's_order": {"agree": 19, "disagree": 0, "too_close_to_tell": 2}, "mean_difference": -73.2, "mean_absolute_difference_as_percent_of_the_mean_size": 82.2, "mean_absolute_difference_in_changes_between_members_as_percent_of_their_mean_size": 16.1}, "LDA against r²SCAN+rVV10": {"on_each_member's_sign": {"agree": 4, "disagree": 3}, "on_each_pair's_order": {"agree": 20, "disagree": 0, "too_close_to_tell": 1}, "mean_difference": -96.9, "mean_absolute_difference_as_percent_of_the_mean_size": 108.7, "mean_absolute_difference_in_changes_between_members_as_percent_of_their_mean_size": 13.0}, "HSE06 against r²SCAN+rVV10": {"on_each_member's_sign": {"agree": 7, "disagree": 0}, "on_each_pair's_order": {"agree": 21, "disagree": 0}, "mean_difference": 7.29, "mean_absolute_difference_as_percent_of_the_mean_size": 8.2, "mean_absolute_difference_in_changes_between_members_as_percent_of_their_mean_size": 1.6}}}, {"quantity": "the wurtzite phase's gap, in eV", "methods_and_checks": ["DFT, from structures that the learned potential PET-MAD proposed. Each semilocal functional has its own relaxations, and any other method is a single point on those of r²SCAN+rVV10. The gap counts a defect's level. The nearest checks against measurements follow. The HSE06 gap, against AlScN, AlBN, AlYN and ZnMgO films: 12% off on 13 values (mark 10%); the changes are 39% off; 7 of 8 go the right way. This missed our marks."], "members": [{"member": "in quasi-random arrangement 1", "r²SCAN+rVV10": 3.7, "r²SCAN": 3.75, "PBEsol": 3.19, "LDA": 3.14, "HSE06": 4.58}, {"member": "in quasi-random arrangement 2", "r²SCAN+rVV10": 3.84, "r²SCAN": 3.88, "PBEsol": 3.35, "LDA": 3.3, "HSE06": 4.71}, {"member": "in quasi-random arrangement 3", "r²SCAN+rVV10": 3.86, "r²SCAN": 3.89, "PBEsol": 3.39, "LDA": 3.36, "HSE06": 4.71}, {"member": "in quasi-random arrangement 4", "r²SCAN+rVV10": 3.74, "r²SCAN": 3.78, "PBEsol": 3.27, "LDA": 3.23, "HSE06": 4.61}, {"member": "filling adjacent basal planes in turn", "r²SCAN+rVV10": 3.51, "r²SCAN": 3.53, "PBEsol": 3.1, "LDA": 3.07, "HSE06": 4.39}, {"member": "confined to every second basal plane", "r²SCAN+rVV10": 3.85, "r²SCAN": 3.87, "PBEsol": 3.45, "LDA": 3.43, "HSE06": 4.79}, {"member": "filling whole columns along c", "r²SCAN+rVV10": 3.68, "r²SCAN": 3.72, "PBEsol": 3.21, "LDA": 3.17, "HSE06": 4.56}], "agreement": {"margin": 0.03, "all methods": {"on_each_member's_sign": {"agree": 7, "disagree": 0}, "on_each_pair's_order": {"agree": 16, "disagree": 0, "too_close_to_tell": 5}}, "r²SCAN against r²SCAN+rVV10": {"on_each_member's_sign": {"agree": 7, "disagree": 0}, "on_each_pair's_order": {"agree": 16, "disagree": 0, "too_close_to_tell": 5}, "mean_difference": 0.0343, "mean_absolute_difference_as_percent_of_the_mean_size": 0.9, "mean_absolute_difference_in_changes_between_members_as_percent_of_their_mean_size": 9.2}, "PBEsol against r²SCAN+rVV10": {"on_each_member's_sign": {"agree": 7, "disagree": 0}, "on_each_pair's_order": {"agree": 17, "disagree": 0, "too_close_to_tell": 4}, "mean_difference": -0.46, "mean_absolute_difference_as_percent_of_the_mean_size": 12.3, "mean_absolute_difference_in_changes_between_members_as_percent_of_their_mean_size": 32.0}, "LDA against r²SCAN+rVV10": {"on_each_member's_sign": {"agree": 7, "disagree": 0}, "on_each_pair's_order": {"agree": 17, "disagree": 0, "too_close_to_tell": 4}, "mean_difference": -0.497, "mean_absolute_difference_as_percent_of_the_mean_size": 13.3, "mean_absolute_difference_in_changes_between_members_as_percent_of_their_mean_size": 41.2}, "HSE06 against r²SCAN+rVV10": {"on_each_member's_sign": {"agree": 7, "disagree": 0}, "on_each_pair's_order": {"agree": 16, "disagree": 0, "too_close_to_tell": 5}, "mean_difference": 0.881, "mean_absolute_difference_as_percent_of_the_mean_size": 23.6, "mean_absolute_difference_in_changes_between_members_as_percent_of_their_mean_size": 19.6}}}, {"quantity": "the barrier to uniform reversal by the layered hexagonal structure, in meV per formula unit", "methods_and_checks": ["DFT, from structures that the learned potential PET-MAD proposed. Each semilocal functional has its own relaxations, and any other method is a single point on those of r²SCAN+rVV10. A barrier is its top over the starting state, so it leaves out the larger climb from any lower structure on the way. Barriers have no measured values. The nearest checks against measurements follow, for r²SCAN+rVV10. The steepest slope of a uniform reversal's energy against its polarisation, in stress-free cells, against alloy films' coercive fields: 4.0 times as large on 9 values (mark 50%). This missed our marks. In clamped AlScN it's 6 times. Films switch by nuclei and moving walls. That slope's relative changes, against those of coercive fields: the changes are 39% off; 12 of 14 go the right way. This met our marks."], "members": [{"member": "in quasi-random arrangement 1", "r²SCAN+rVV10": 81.8, "r²SCAN": 91.2, "PBEsol": 52.7, "LDA": 46.0, "HSE06": 80.3}, {"member": "in quasi-random arrangement 2", "r²SCAN+rVV10": 81.5, "r²SCAN": 90.6, "PBEsol": 53.1, "LDA": 46.7, "HSE06": 80.1}, {"member": "in quasi-random arrangement 3", "r²SCAN+rVV10": 81.1, "r²SCAN": 90.2, "PBEsol": 52.9, "LDA": 46.6, "HSE06": 79.7}, {"member": "in quasi-random arrangement 4", "r²SCAN+rVV10": 80.2, "r²SCAN": 89.4, "PBEsol": 51.2, "LDA": 44.7, "HSE06": 78.6}, {"member": "filling adjacent basal planes in turn", "r²SCAN+rVV10": 95.7, "r²SCAN": 104.4, "PBEsol": 69.5, "LDA": 64.5, "HSE06": 94.1}, {"member": "confined to every second basal plane", "r²SCAN+rVV10": 106.1, "r²SCAN": 116.4, "PBEsol": 73.0, "LDA": 66.4, "HSE06": 101.1}, {"member": "filling whole columns along c", "r²SCAN+rVV10": 108.5, "r²SCAN": 119.1, "PBEsol": 72.2, "LDA": 65.5, "HSE06": 104.1}], "agreement": {"margin": 2.0, "all methods": {"on_each_member's_sign": {"agree": 7, "disagree": 0}, "on_each_pair's_order": {"agree": 12, "disagree": 0, "too_close_to_tell": 9}}, "r²SCAN against r²SCAN+rVV10": {"on_each_member's_sign": {"agree": 7, "disagree": 0}, "on_each_pair's_order": {"agree": 15, "disagree": 0, "too_close_to_tell": 6}, "mean_difference": 9.49, "mean_absolute_difference_as_percent_of_the_mean_size": 10.5, "mean_absolute_difference_in_changes_between_members_as_percent_of_their_mean_size": 5.6}, "PBEsol against r²SCAN+rVV10": {"on_each_member's_sign": {"agree": 7, "disagree": 0}, "on_each_pair's_order": {"agree": 14, "disagree": 0, "too_close_to_tell": 7}, "mean_difference": -30.0, "mean_absolute_difference_as_percent_of_the_mean_size": 33.1, "mean_absolute_difference_in_changes_between_members_as_percent_of_their_mean_size": 27.4}, "LDA against r²SCAN+rVV10": {"on_each_member's_sign": {"agree": 7, "disagree": 0}, "on_each_pair's_order": {"agree": 12, "disagree": 0, "too_close_to_tell": 9}, "mean_difference": -36.4, "mean_absolute_difference_as_percent_of_the_mean_size": 40.1, "mean_absolute_difference_in_changes_between_members_as_percent_of_their_mean_size": 31.4}, "HSE06 against r²SCAN+rVV10": {"on_each_member's_sign": {"agree": 7, "disagree": 0}, "on_each_pair's_order": {"agree": 15, "disagree": 0, "too_close_to_tell": 6}, "mean_difference": -2.41, "mean_absolute_difference_as_percent_of_the_mean_size": 2.7, "mean_absolute_difference_in_changes_between_members_as_percent_of_their_mean_size": 11.3}}}, {"quantity": "the barrier on the lowest free path found, in meV per formula unit", "methods_and_checks": ["DFT, from structures that the learned potential PET-MAD proposed. Each semilocal functional has its own relaxations, and any other method is a single point on those of r²SCAN+rVV10. A barrier is its top over the starting state, so it leaves out the larger climb from any lower structure on the way. On a free path the rows of atoms needn't reverse in step, so its barrier depends on the cell's size. The main method is r²SCAN+rVV10. The other methods have only the saddle that is highest in the main one. Barriers have no measured values. The nearest checks against measurements follow, for r²SCAN+rVV10. The steepest slope of a uniform reversal's energy against its polarisation, in stress-free cells, against alloy films' coercive fields: 4.0 times as large on 9 values (mark 50%). This missed our marks. In clamped AlScN it's 6 times. Films switch by nuclei and moving walls. That slope's relative changes, against those of coercive fields: the changes are 39% off; 12 of 14 go the right way. This met our marks."], "members": [{"member": "in quasi-random arrangement 1", "r²SCAN+rVV10": 60.0, "r²SCAN": 58.1, "PBEsol": 56.9, "HSE06": 56.9}, {"member": "in quasi-random arrangement 2", "note": "Its own record lists a doubt. In LDA no saddle was found near the free path's top, so it has no value there.", "r²SCAN+rVV10": 62.8, "r²SCAN": 61.4, "PBEsol": 57.5, "HSE06": 60.1}, {"member": "in quasi-random arrangement 3", "r²SCAN+rVV10": 66.1, "r²SCAN": 63.8, "HSE06": 63.4}, {"member": "in quasi-random arrangement 4", "r²SCAN+rVV10": 56.0, "r²SCAN": 53.3, "PBEsol": 53.3, "HSE06": 51.4}, {"member": "filling adjacent basal planes in turn", "r²SCAN+rVV10": 61.9, "r²SCAN": 58.2, "PBEsol": 58.9, "LDA": 62.4, "HSE06": 55.8}, {"member": "confined to every second basal plane", "r²SCAN+rVV10": 72.7, "r²SCAN": 68.8, "PBEsol": 70.1, "HSE06": 67.2}, {"member": "filling whole columns along c", "note": "Its own record lists a doubt. In LDA no saddle was found near the free path's top, so it has no value there.", "r²SCAN+rVV10": 76.9, "r²SCAN": 74.6, "PBEsol": 72.3, "HSE06": 72.8}]}, {"quantity": "the polarisation that reverses by the layered hexagonal structure, in μC/cm²", "methods_and_checks": ["DFT, from structures that the learned potential PET-MAD proposed. Each semilocal functional has its own relaxations, and any other method is a single point on those of r²SCAN+rVV10. The nearest checks against measurements follow, for r²SCAN+rVV10. The polarisation, against the remanent one of AlScN, AlBN, AlYN, AlGdN, GaScN and ZnMgO films: 7% off on 15 values (mark 10%); the changes are 37% off; 6 of 6 go the right way. This met our marks."], "members": [{"member": "in quasi-random arrangement 1", "r²SCAN+rVV10": 110.5, "r²SCAN": 111.3, "PBEsol": 108.4, "LDA": 108.6}, {"member": "in quasi-random arrangement 2", "r²SCAN+rVV10": 109.2, "r²SCAN": 110.1, "PBEsol": 107.3, "LDA": 107.4}, {"member": "in quasi-random arrangement 3", "r²SCAN+rVV10": 111.2, "r²SCAN": 111.9, "PBEsol": 109.2, "LDA": 109.5}, {"member": "in quasi-random arrangement 4", "r²SCAN+rVV10": 109.5, "r²SCAN": 110.4, "PBEsol": 107.6, "LDA": 107.8}, {"member": "filling adjacent basal planes in turn", "r²SCAN+rVV10": 119.3, "r²SCAN": 119.2, "PBEsol": 117.6, "LDA": 119.3}, {"member": "confined to every second basal plane", "r²SCAN+rVV10": 115.2, "r²SCAN": 115.5, "PBEsol": 113.2, "LDA": 114.3}, {"member": "filling whole columns along c", "r²SCAN+rVV10": 110.6, "r²SCAN": 111.3, "PBEsol": 109.2, "LDA": 109.7}], "agreement": {"margin": 0.3, "all methods": {"on_each_member's_sign": {"agree": 7, "disagree": 0}, "on_each_pair's_order": {"agree": 18, "disagree": 0, "too_close_to_tell": 3}}, "r²SCAN against r²SCAN+rVV10": {"on_each_member's_sign": {"agree": 7, "disagree": 0}, "on_each_pair's_order": {"agree": 19, "disagree": 0, "too_close_to_tell": 2}, "mean_difference": 0.6, "mean_absolute_difference_as_percent_of_the_mean_size": 0.6, "mean_absolute_difference_in_changes_between_members_as_percent_of_their_mean_size": 10.1}, "PBEsol against r²SCAN+rVV10": {"on_each_member's_sign": {"agree": 7, "disagree": 0}, "on_each_pair's_order": {"agree": 18, "disagree": 0, "too_close_to_tell": 3}, "mean_difference": -1.86, "mean_absolute_difference_as_percent_of_the_mean_size": 1.7, "mean_absolute_difference_in_changes_between_members_as_percent_of_their_mean_size": 6.6}, "LDA against r²SCAN+rVV10": {"on_each_member's_sign": {"agree": 7, "disagree": 0}, "on_each_pair's_order": {"agree": 18, "disagree": 0, "too_close_to_tell": 3}, "mean_difference": -1.27, "mean_absolute_difference_as_percent_of_the_mean_size": 1.1, "mean_absolute_difference_in_changes_between_members_as_percent_of_their_mean_size": 19.6}}}]}